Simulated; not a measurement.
{"material": "amorphous Sn₀.₇Al₀.₃O₁.₈₅ on InGaAs₂", "family": "amorphous insulators on silicon, germanium and other cubic channels", "design": {"channel": "InGaAs2", "host": "Sn", "guest": "Al", "share": 0.3, "nitrogen": 0}, "what": "one periodic stack of amorphous Sn₀.₇Al₀.₃O₁.₈₅ and InGaAs₂(001), with two interfaces", "formula": "Al16Ga24In24Sn38As40O112", "method": "A stack is periodic, with two abrupt interfaces on InGaAs₂(001), and has no native oxide, interlayer, hydrogen or fixed charge. Both of the channel's faces end in Ga and In. The insulator has just enough extra anions to take the electrons of the faces' cut bonds. The channel is an unstrained, ordered cell of eight atoms, and not a random alloy. The insulator was melted and quenched between the faces by the learned potential PET-MAD, with every mass set to 25 u, under restraints that keep the channel whole, its back bonds free of anions, the anions apart and the film unpolarised. Then r²SCAN relaxed it for up to about eight steps at one k-point, with the channel's inner planes held, and lined up the two sides by the potentials at their atoms. The insulator's edges are medians over 6 cells of the glass alone, which PET-MAD quenched and r²SCAN relaxed. They are from PBE0 with 1/ε∞ of exact exchange, in one snapshot of PET-MAD's zero-point and 300 K vibrations. The channel's edges are HSE06's at r²SCAN's lattice, with the valence edge raised as spin–orbit coupling raises r²SCAN's. The code is our DFT code, but for the channel's lattice and spin–orbit shift and the glass's ε∞, which are VASP's.", "check_against_measurements": {"summary": "This method failed its check, against internal photoemission from one group on 12 channels and photoemission from seven groups on silicon. Between channels, a change in the insulator's conduction edge over the channel's valence edge was 0.68 eV off (root mean square), where 0.5 was allowed and predicting no change gives 0.70. A change of insulator was 0.69 eV off for electrons, against 0.64, and 0.87 for holes, against 0.92. Without silica, both were about twice as far off as predicting no change. Against internal photoemission, the conduction edges of insulators other than silica lay 0.5 eV too low on silicon, on average, and 0.5 eV too high on germanium. Barriers for holes were 0.7 eV too high on average, and Al₂O₃'s and HfO₂'s on silicon 0.9 to 2.3 eV too high. Nine of the alloy channels weren't compared, SiGe among them. The channel's gap, which the barrier for electrons subtracts, is unchecked, as are the density, the permittivity and the bonds.", "properties": {}}, "caveats": ["The potential feels no long-range field, and it sets where the ions near the interface end up, and so the interface's dipole. Melting eight pairs again in r²SCAN moved their mean barriers by up to 0.7 eV, and the standard errors leave that out.", "A stack has a gap if r²SCAN gives it over 0.3 eV at its one k-point. The others are averaged in, and the mean is unsound if they are the majority.", "By our own rule, a cell is partly crystallised if its cations' strongest Bragg peak is over half a perfect crystal's. Glassy ones have 0.15 to 0.4 of it, and some lie between.", "The hybrid's gaps of these glasses can miss those of real films by about 2 eV either way. Silica's is 9.9 eV against a measured 8.9 (Afanas'ev and Stesmans, 2000)."], "this_stack": {"electron_barrier_ev": 0.26, "hole_barrier_ev": 2.962, "r2scan_gap_at_one_k_point_ev": 0.71}, "mean_of_all_stacks": {"electron_barrier_ev": null, "hole_barrier_ev": null, "percent_with_a_gap": 40.0}, "partly_crystallised": false, "strongest_bragg_peak_of_the_cations": 0.143, "mean_atom_of_the_channel_faces": {"bonds_to_insulator_anions": 2.125, "bonds_to_insulator_cations": 0.188, "bonds_along_the_face": 0.0, "share_with_under_four_bonds": 0.062}, "largest_force_left_ev_angstrom": 0.234, "quench_ps": 14.1, "structure_from_learned_potential": {"lattice_angstrom": [[11.782, 0.0, 0.0], [0.0, 11.782, 0.0], [0.0, 0.0, 32.384]], "sites_fractional": [["Ga", 0.9914, 0.9983, 0.4498], ["In", 0.2253, 0.2265, 0.4503], ["Ga", 0.0237, 0.5245, 0.4543], ["In", 0.244, 0.7562, 0.4476], ["Ga", 0.4899, 0.9775, 0.4608], ["In", 0.7225, 0.2171, 0.462], ["Ga", 0.4701, 0.5153, 0.4637], ["In", 0.7872, 0.7773, 0.4458], ["As", 0.1146, 0.3776, 0.4091], ["As", 0.3942, 0.1259, 0.4122], ["As", 0.1061, 0.8767, 0.4021], ["As", 0.3866, 0.6305, 0.4078], ["As", 0.6066, 0.3775, 0.4199], ["As", 0.8801, 0.1373, 0.4098], ["As", 0.6108, 0.8719, 0.4081], ["As", 0.8934, 0.6239, 0.4062], ["Ga", 0.9979, 0.2536, 0.3636], ["In", 0.2561, 0.0053, 0.3649], ["Ga", 0.9994, 0.7491, 0.3599], ["In", 0.2526, 0.4997, 0.3643], ["Ga", 0.5015, 0.2559, 0.3671], ["In", 0.7489, 0.0029, 0.3652], ["Ga", 0.503, 0.7509, 0.3625], ["In", 0.7426, 0.4923, 0.3676], ["As", 0.1151, 0.125, 0.3183], ["As", 0.385, 0.375, 0.3183], ["As", 0.1151, 0.625, 0.3183], ["As", 0.385, 0.875, 0.3183], ["As", 0.6151, 0.125, 0.3183], ["As", 0.885, 0.375, 0.3183], ["As", 0.6151, 0.625, 0.3183], ["As", 0.885, 0.875, 0.3183], ["Ga", 0.0, 0.0, 0.2729], ["In", 0.25, 0.25, 0.2729], ["Ga", 0.0, 0.5, 0.2729], ["In", 0.25, 0.75, 0.2729], ["Ga", 0.5, 0.0, 0.2729], ["In", 0.75, 0.25, 0.2729], ["Ga", 0.5, 0.5, 0.2729], ["In", 0.75, 0.75, 0.2729], ["As", 0.1151, 0.375, 0.2274], ["As", 0.385, 0.125, 0.2274], ["As", 0.1151, 0.875, 0.2274], ["As", 0.385, 0.625, 0.2274], ["As", 0.6151, 0.375, 0.2274], ["As", 0.885, 0.125, 0.2274], ["As", 0.6151, 0.875, 0.2274], ["As", 0.885, 0.625, 0.2274], ["Ga", 0.0, 0.25, 0.1819], ["In", 0.25, 0.0, 0.1819], ["Ga", 0.0, 0.75, 0.1819], ["In", 0.25, 0.5, 0.1819], ["Ga", 0.5, 0.25, 0.1819], ["In", 0.75, 0.0, 0.1819], ["Ga", 0.5, 0.75, 0.1819], ["In", 0.75, 0.5, 0.1819], ["As", 0.1151, 0.125, 0.1364], ["As", 0.385, 0.375, 0.1364], ["As", 0.1151, 0.625, 0.1364], ["As", 0.385, 0.875, 0.1364], ["As", 0.6151, 0.125, 0.1364], ["As", 0.885, 0.375, 0.1364], ["As", 0.6151, 0.625, 0.1364], ["As", 0.885, 0.875, 0.1364], ["Ga", 0.0001, 0.9988, 0.0923], ["In", 0.2436, 0.2548, 0.0871], ["Ga", 0.0121, 0.4848, 0.0879], ["In", 0.2566, 0.7437, 0.0912], ["Ga", 0.4982, 0.0026, 0.0922], ["In", 0.7589, 0.2413, 0.0893], ["Ga", 0.5083, 0.4909, 0.0938], ["In", 0.7525, 0.7495, 0.0894], ["As", 0.1331, 0.382, 0.0336], ["As", 0.3756, 0.1127, 0.0432], ["As", 0.1163, 0.8705, 0.0502], ["As", 0.3899, 0.6048, 0.0505], ["As", 0.6192, 0.3702, 0.0442], ["As", 0.8978, 0.12, 0.0427], ["As", 0.6105, 0.8821, 0.0489], ["As", 0.8962, 0.6158, 0.0471], ["Ga", 0.0392, 0.2251, 0.9918], ["In", 0.225, 0.9895, 0.9961], ["Ga", 0.0406, 0.7132, 0.0035], ["In", 0.31, 0.5505, 0.977], ["Ga", 0.4647, 0.2696, 0.0075], ["In", 0.762, 0.9894, 0.9983], ["Ga", 0.5167, 0.7227, 0.0093], ["In", 0.7457, 0.5111, 0.0014], ["Sn", 0.1584, 0.9062, 0.7012], ["O", 0.0245, 0.0215, 0.8917], ["O", 0.5229, 0.2128, 0.8933], ["O", 0.6425, 0.7997, 0.8183], ["Al", 0.3157, 0.8703, 0.895], ["O", 0.5053, 0.2907, 0.5299], ["O", 0.0881, 0.0349, 0.7967], ["O", 0.2009, 0.6928, 0.9851], ["Sn", 0.7104, 0.9425, 0.5138], ["O", 0.7328, 0.6748, 0.6876], ["O", 0.3422, 0.8578, 0.6778], ["O", 0.1798, 0.7313, 0.7161], ["O", 0.7929, 0.5937, 0.8629], ["Al", 0.2159, 0.9694, 0.495], ["O", 0.6179, 0.5061, 0.5879], ["Sn", 0.2528, 0.6301, 0.7591], ["Sn", 0.3545, 0.2618, 0.6273], ["O", 0.5446, 0.2151, 0.8009], ["O", 0.2318, 0.746, 0.8991], ["O", 0.779, 0.9566, 0.7227], ["O", 0.6581, 0.6659, 0.9939], ["Al", 0.2947, 0.262, 0.8242], ["O", 0.4307, 0.2398, 0.6856], ["O", 0.106, 0.6048, 0.7918], ["O", 0.5173, 0.3301, 0.6156], ["O", 0.7516, 0.272, 0.896], ["O", 0.4921, 0.0383, 0.7361], ["O", 0.7863, 0.511, 0.9409], ["O", 0.4003, 0.341, 0.9649], ["Sn", 0.9412, 0.5937, 0.7745], ["O", 0.7861, 0.2053, 0.8116], ["O", 0.2566, 0.2371, 0.5135], ["Sn", 0.4517, 0.7631, 0.5369], ["O", 0.8698, 0.0157, 0.9471], ["O", 0.0185, 0.7331, 0.8864], ["O", 0.2999, 0.7238, 0.5149], ["Sn", 0.5198, 0.3808, 0.7915], ["O", 0.1157, 0.6378, 0.4756], ["O", 0.0374, 0.6046, 0.9544], ["O", 0.9317, 0.2524, 0.7546], ["O", 0.3387, 0.4268, 0.6535], ["O", 0.9538, 0.2283, 0.6281], ["O", 0.4718, 0.6414, 0.6673], ["O", 0.7542, 0.2635, 0.5967], ["Sn", 0.4628, 0.7517, 0.8179], ["Al", 0.3645, 0.339, 0.5262], ["O", 0.765, 0.0672, 0.8752], ["Sn", 0.8887, 0.1553, 0.9065], ["O", 0.984, 0.6114, 0.7148], ["O", 0.5715, 0.4644, 0.9063], ["O", 0.21, 0.2496, 0.6722], ["O", 0.8749, 0.9869, 0.8029], ["O", 0.8602, 0.8846, 0.6527], ["Sn", 0.8025, 0.3522, 0.7781], ["O", 0.4029, 0.3681, 0.841], ["Sn", 0.0895, 0.137, 0.6455], ["Sn", 0.4919, 0.5006, 0.6292], ["Sn", 0.187, 0.0852, 0.9031], ["O", 0.9476, 0.4493, 0.4919], ["O", 0.4043, 0.7172, 0.7541], ["O", 0.017, 0.7732, 0.5762], ["Al", 0.4762, 0.0771, 0.793], ["Al", 0.0755, 0.6779, 0.6772], ["O", 0.1195, 0.8582, 0.4972], ["O", 0.8069, 0.5178, 0.7432], ["O", 0.5755, 0.7322, 0.575], ["O", 0.5796, 0.9454, 0.6577], ["O", 0.9872, 0.2219, 0.8571], ["O", 0.8044, 0.8328, 0.8717], ["O", 0.2633, 0.2244, 0.8813], ["Sn", 0.695, 0.336, 0.6813], ["O", 0.3299, 0.1181, 0.8042], ["Sn", 0.9527, 0.6024, 0.5857], ["O", 0.9006, 0.7409, 0.7981], ["O", 0.4375, 0.6874, 0.9607], ["O", 0.6007, 0.4754, 0.6776], ["Sn", 0.5827, 0.6204, 0.7168], ["Al", 0.9416, 0.3763, 0.6266], ["O", 0.1601, 0.3198, 0.8124], ["Sn", 0.6495, 0.1891, 0.8529], ["O", 0.9033, 0.4354, 0.5776], ["O", 0.8384, 0.4257, 0.6651], ["O", 0.8523, 0.7396, 0.9439], ["O", 0.4356, 0.7958, 0.878], ["O", 0.019, 0.1921, 0.5436], ["O", 0.0043, 0.8706, 0.7314], ["O", 0.8021, 0.2526, 0.5188], ["O", 0.2093, 0.0099, 0.6517], ["O", 0.9425, 0.6297, 0.6451], ["O", 0.2351, 0.021, 0.5456], ["O", 0.0778, 0.4324, 0.6312], ["O", 0.1541, 0.8263, 0.8115], ["Sn", 0.4336, 0.3521, 0.903], ["O", 0.5166, 0.5273, 0.7607], ["Sn", 0.0479, 0.3909, 0.8488], ["Al", 0.7059, 0.7538, 0.9527], ["Al", 0.1613, 0.1617, 0.5458], ["O", 0.3081, 0.3734, 0.5769], ["O", 0.3498, 0.8363, 0.5906], ["Al", 0.853, 0.5706, 0.6894], ["O", 0.6778, 0.1757, 0.6709], ["O", 0.9471, 0.257, 0.9494], ["O", 0.3108, 0.6513, 0.8192], ["O", 0.2855, 0.9649, 0.9364], ["O", 0.6368, 0.7073, 0.9089], ["O", 0.43, 0.1018, 0.6208], ["Sn", 0.4216, 0.8796, 0.7333], ["Sn", 0.8783, 0.15, 0.5736], ["O", 0.3549, 0.5138, 0.9146], ["O", 0.2563, 0.9713, 0.8602], ["O", 0.0754, 0.8225, 0.6551], ["O", 0.5219, 0.9102, 0.5145], ["Sn", 0.9533, 0.1468, 0.8015], ["O", 0.1949, 0.6385, 0.6436], ["Sn", 0.6701, 0.6201, 0.5419], ["O", 0.3657, 0.323, 0.7678], ["O", 0.2375, 0.4979, 0.7236], ["Al", 0.9117, 0.9558, 0.7001], ["O", 0.9316, 0.4457, 0.8052], ["O", 0.0546, 0.8382, 0.9585], ["Sn", 0.7354, 0.4384, 0.8859], ["O", 0.2147, 0.1711, 0.5984], ["O", 0.8286, 0.6581, 0.5532], ["Sn", 0.3002, 0.3463, 0.7132], ["O", 0.3344, 0.9237, 0.4669], ["O", 0.6749, 0.3978, 0.8246], ["Sn", 0.1312, 0.7203, 0.531], ["Sn", 0.3059, 0.9987, 0.6021], ["Al", 0.1277, 0.719, 0.936], ["O", 0.5265, 0.6194, 0.5034], ["Sn", 0.7313, 0.9426, 0.8334], ["Al", 0.6967, 0.7078, 0.8587], ["Sn", 0.487, 0.6272, 0.9043], ["O", 0.1155, 0.5315, 0.8737], ["O", 0.7133, 0.4544, 0.522], ["O", 0.861, 0.9274, 0.4731], ["O", 0.6667, 0.3309, 0.7417], ["O", 0.3574, 0.4302, 0.4845], ["O", 0.6677, 0.8912, 0.9615], ["O", 0.5486, 0.6228, 0.8443], ["Sn", 0.1568, 0.6781, 0.8471], ["O", 0.1263, 0.0747, 0.4722], ["O", 0.5784, 0.7951, 0.7234], ["Sn", 0.0017, 0.8756, 0.7926], ["O", 0.3686, 0.5955, 0.5967], ["O", 0.7858, 0.0117, 0.5609], ["O", 0.4172, 0.912, 0.7969], ["Sn", 0.9304, 0.8782, 0.9159], ["O", 0.0012, 0.0227, 0.6038], ["Al", 0.2412, 0.9874, 0.804], ["Sn", 0.2179, 0.496, 0.6086], ["Sn", 0.9195, 0.5943, 0.9107], ["O", 0.2595, 0.9531, 0.7468], ["Sn", 0.6312, 0.3402, 0.5649], ["Sn", 0.7025, 0.8547, 0.6839], ["Sn", 0.3434, 0.7251, 0.6401], ["Al", 0.9795, 0.8772, 0.6166], ["O", 0.7061, 0.7745, 0.5025], ["O", 0.9208, 0.4324, 0.8879], ["O", 0.0276, 0.0496, 0.6932], ["O", 0.5908, 0.0324, 0.8276], ["O", 0.1152, 0.5737, 0.5631], ["O", 0.1464, 0.1272, 0.9651], ["Al", 0.8542, 0.3963, 0.526], ["O", 0.6368, 0.0621, 0.4768], ["Sn", 0.532, 0.0983, 0.6781]]}, "structure_after_r2scan": {"lattice_angstrom": [[11.782, 0.0, 0.0], [0.0, 11.782, 0.0], [0.0, 0.0, 32.384]], "sites_fractional": [["Ga", 0.9994, 0.9938, 0.4502], ["In", 0.2257, 0.2261, 0.4493], ["Ga", 0.0119, 0.5248, 0.4546], ["In", 0.2341, 0.7344, 0.4485], ["Ga", 0.5079, 0.9921, 0.458], ["In", 0.735, 0.2287, 0.4636], ["Ga", 0.4718, 0.5225, 0.4619], ["In", 0.7862, 0.7687, 0.4472], ["As", 0.112, 0.3793, 0.4109], ["As", 0.395, 0.1255, 0.4127], ["As", 0.1103, 0.8701, 0.4038], ["As", 0.3851, 0.629, 0.4056], ["As", 0.6084, 0.3794, 0.4209], ["As", 0.8878, 0.1388, 0.4117], ["As", 0.616, 0.8702, 0.4081], ["As", 0.8916, 0.6235, 0.4042], ["Ga", 0.9998, 0.2549, 0.3637], ["In", 0.2551, 0.0024, 0.3649], ["Ga", 0.9996, 0.7494, 0.3595], ["In", 0.2495, 0.4972, 0.3637], ["Ga", 0.5054, 0.2559, 0.3669], ["In", 0.7527, 0.0059, 0.366], ["Ga", 0.5026, 0.752, 0.3619], ["In", 0.7412, 0.4913, 0.3669], ["As", 0.1151, 0.125, 0.3183], ["As", 0.385, 0.375, 0.3183], ["As", 0.1151, 0.625, 0.3183], ["As", 0.385, 0.875, 0.3183], ["As", 0.6151, 0.125, 0.3183], ["As", 0.885, 0.375, 0.3183], ["As", 0.6151, 0.625, 0.3183], ["As", 0.885, 0.875, 0.3183], ["Ga", 0.0, 0.0, 0.2729], ["In", 0.25, 0.25, 0.2729], ["Ga", 0.0, 0.5, 0.2729], ["In", 0.25, 0.75, 0.2729], ["Ga", 0.5, 0.0, 0.2729], ["In", 0.75, 0.25, 0.2729], ["Ga", 0.5, 0.5, 0.2729], ["In", 0.75, 0.75, 0.2729], ["As", 0.1151, 0.375, 0.2274], ["As", 0.385, 0.125, 0.2274], ["As", 0.1151, 0.875, 0.2274], ["As", 0.385, 0.625, 0.2274], ["As", 0.6151, 0.375, 0.2274], ["As", 0.885, 0.125, 0.2274], ["As", 0.6151, 0.875, 0.2274], ["As", 0.885, 0.625, 0.2274], ["Ga", 0.0, 0.25, 0.1819], ["In", 0.25, 0.0, 0.1819], ["Ga", 0.0, 0.75, 0.1819], ["In", 0.25, 0.5, 0.1819], ["Ga", 0.5, 0.25, 0.1819], ["In", 0.75, 0.0, 0.1819], ["Ga", 0.5, 0.75, 0.1819], ["In", 0.75, 0.5, 0.1819], ["As", 0.1151, 0.125, 0.1364], ["As", 0.385, 0.375, 0.1364], ["As", 0.1151, 0.625, 0.1364], ["As", 0.385, 0.875, 0.1364], ["As", 0.6151, 0.125, 0.1364], ["As", 0.885, 0.375, 0.1364], ["As", 0.6151, 0.625, 0.1364], ["As", 0.885, 0.875, 0.1364], ["Ga", 0.9935, 0.0056, 0.0923], ["In", 0.2404, 0.2596, 0.0865], ["Ga", 0.0081, 0.4908, 0.0867], ["In", 0.2551, 0.7457, 0.0924], ["Ga", 0.4987, 0.0015, 0.093], ["In", 0.7579, 0.2423, 0.0889], ["Ga", 0.5061, 0.4925, 0.0933], ["In", 0.7487, 0.7522, 0.0897], ["As", 0.1236, 0.3818, 0.0313], ["As", 0.3796, 0.118, 0.0444], ["As", 0.1257, 0.889, 0.0524], ["As", 0.3764, 0.5991, 0.0514], ["As", 0.6195, 0.3747, 0.0435], ["As", 0.886, 0.1151, 0.0405], ["As", 0.5991, 0.8746, 0.0486], ["As", 0.8929, 0.6257, 0.0453], ["Ga", 0.0204, 0.2231, 0.9906], ["In", 0.2306, 0.0095, 0.9969], ["Ga", 0.0367, 0.7459, 0.0107], ["In", 0.279, 0.5405, 0.9799], ["Ga", 0.4678, 0.2715, 0.0074], ["In", 0.7363, 0.9862, 0.9968], ["Ga", 0.4979, 0.7144, 0.0088], ["In", 0.7402, 0.5204, 0.0002], ["Sn", 0.1402, 0.9097, 0.7004], ["O", 0.0026, 0.0194, 0.892], ["O", 0.4981, 0.2075, 0.8908], ["O", 0.6116, 0.7996, 0.819], ["Al", 0.2869, 0.8655, 0.8955], ["O", 0.4918, 0.2954, 0.5321], ["O", 0.071, 0.0339, 0.797], ["O", 0.1736, 0.687, 0.9867], ["Sn", 0.7213, 0.9454, 0.5105], ["O", 0.7088, 0.6889, 0.6757], ["O", 0.3179, 0.8595, 0.6779], ["O", 0.1481, 0.7383, 0.7177], ["O", 0.7638, 0.5939, 0.8606], ["Al", 0.2218, 0.9684, 0.4967], ["O", 0.5583, 0.5244, 0.5823], ["Sn", 0.2193, 0.6354, 0.7595], ["Sn", 0.3319, 0.2676, 0.6286], ["O", 0.523, 0.2209, 0.7978], ["O", 0.1989, 0.7433, 0.8999], ["O", 0.7548, 0.9563, 0.7228], ["O", 0.6405, 0.6663, 0.9923], ["Al", 0.2688, 0.262, 0.8227], ["O", 0.4035, 0.2425, 0.6876], ["O", 0.0666, 0.6138, 0.7907], ["O", 0.4905, 0.3381, 0.618], ["O", 0.7262, 0.2702, 0.8949], ["O", 0.4691, 0.0384, 0.7362], ["O", 0.7659, 0.5036, 0.9385], ["O", 0.3886, 0.327, 0.9655], ["Sn", 0.8997, 0.6052, 0.7719], ["O", 0.7625, 0.1967, 0.8106], ["O", 0.253, 0.2512, 0.5121], ["Sn", 0.4353, 0.7884, 0.5205], ["O", 0.8471, 0.0122, 0.9462], ["O", 0.9864, 0.7332, 0.8826], ["O", 0.2858, 0.7087, 0.5138], ["Sn", 0.4889, 0.3885, 0.7935], ["O", 0.0919, 0.6451, 0.4785], ["O", 0.0191, 0.5859, 0.9471], ["O", 0.9152, 0.2451, 0.7556], ["O", 0.3123, 0.4303, 0.6562], ["O", 0.9328, 0.2384, 0.6186], ["O", 0.4494, 0.6481, 0.6686], ["O", 0.723, 0.3258, 0.6081], ["Sn", 0.4318, 0.7491, 0.8174], ["Al", 0.3546, 0.3541, 0.5275], ["O", 0.7389, 0.0645, 0.8747], ["Sn", 0.8641, 0.1525, 0.9056], ["O", 0.9532, 0.622, 0.7142], ["O", 0.5442, 0.4582, 0.9038], ["O", 0.185, 0.2528, 0.6746], ["O", 0.856, 0.986, 0.8044], ["O", 0.8384, 0.9001, 0.6507], ["Sn", 0.7764, 0.3344, 0.7756], ["O", 0.3747, 0.3683, 0.8416], ["Sn", 0.0669, 0.1513, 0.6456], ["Sn", 0.462, 0.5078, 0.6323], ["Sn", 0.1653, 0.0838, 0.9026], ["O", 0.9162, 0.4624, 0.4898], ["O", 0.3724, 0.7202, 0.7556], ["O", 0.9845, 0.7878, 0.573], ["Al", 0.4532, 0.0816, 0.7914], ["Al", 0.0521, 0.6845, 0.677], ["O", 0.1134, 0.8712, 0.5036], ["O", 0.7534, 0.5671, 0.7374], ["O", 0.5262, 0.7539, 0.5693], ["O", 0.5477, 0.9455, 0.6606], ["O", 0.9617, 0.2208, 0.8565], ["O", 0.774, 0.8323, 0.8716], ["O", 0.2426, 0.2238, 0.8809], ["Sn", 0.6823, 0.3393, 0.67], ["O", 0.3084, 0.1189, 0.8044], ["Sn", 0.9216, 0.627, 0.5841], ["O", 0.8684, 0.7539, 0.7956], ["O", 0.4139, 0.6747, 0.9613], ["O", 0.5884, 0.4821, 0.6737], ["Sn", 0.5859, 0.6144, 0.7169], ["Al", 0.9195, 0.3897, 0.6242], ["O", 0.1303, 0.3101, 0.81], ["Sn", 0.6257, 0.1877, 0.8513], ["O", 0.8927, 0.4575, 0.5759], ["O", 0.8306, 0.4381, 0.6663], ["O", 0.8254, 0.7341, 0.9412], ["O", 0.4036, 0.7872, 0.878], ["O", 0.0243, 0.1819, 0.5331], ["O", 0.9841, 0.8902, 0.7297], ["O", 0.7975, 0.2629, 0.5275], ["O", 0.1852, 0.0219, 0.6546], ["O", 0.9331, 0.6351, 0.6438], ["O", 0.2439, 0.0363, 0.5447], ["O", 0.0629, 0.4213, 0.6314], ["O", 0.1333, 0.8255, 0.8104], ["Sn", 0.4056, 0.3436, 0.9033], ["O", 0.4923, 0.5221, 0.7563], ["Sn", 0.0167, 0.3922, 0.8421], ["Al", 0.6795, 0.7547, 0.9498], ["Al", 0.1659, 0.1702, 0.5443], ["O", 0.287, 0.3785, 0.5778], ["O", 0.298, 0.8404, 0.5907], ["Al", 0.8288, 0.5881, 0.684], ["O", 0.6526, 0.1748, 0.6691], ["O", 0.9261, 0.2527, 0.9482], ["O", 0.2789, 0.6464, 0.8195], ["O", 0.265, 0.9637, 0.9364], ["O", 0.6068, 0.7004, 0.9078], ["O", 0.4052, 0.1055, 0.6227], ["Sn", 0.4035, 0.8769, 0.7327], ["Sn", 0.8922, 0.1454, 0.5664], ["O", 0.327, 0.503, 0.9167], ["O", 0.2328, 0.9689, 0.8603], ["O", 0.0539, 0.8303, 0.654], ["O", 0.5442, 0.9221, 0.5093], ["Sn", 0.9373, 0.1417, 0.802], ["O", 0.1745, 0.6414, 0.647], ["Sn", 0.639, 0.6416, 0.5448], ["O", 0.3362, 0.3262, 0.7691], ["O", 0.2038, 0.4986, 0.7267], ["Al", 0.885, 0.9698, 0.6984], ["O", 0.8962, 0.4484, 0.7961], ["O", 0.026, 0.8294, 0.9589], ["Sn", 0.7085, 0.4367, 0.8834], ["O", 0.1939, 0.1779, 0.5991], ["O", 0.7644, 0.6688, 0.5828], ["Sn", 0.2739, 0.3519, 0.7141], ["O", 0.3494, 0.9043, 0.4775], ["O", 0.6509, 0.3944, 0.8221], ["Sn", 0.1215, 0.7288, 0.5333], ["Sn", 0.2809, 0.0023, 0.6049], ["Al", 0.0999, 0.7079, 0.9382], ["O", 0.526, 0.6465, 0.4944], ["Sn", 0.7074, 0.941, 0.8319], ["Al", 0.668, 0.7078, 0.8582], ["Sn", 0.4569, 0.6188, 0.9039], ["O", 0.0916, 0.5239, 0.8681], ["O", 0.6947, 0.4713, 0.5259], ["O", 0.8665, 0.9224, 0.4727], ["O", 0.6659, 0.3391, 0.732], ["O", 0.3584, 0.45, 0.4874], ["O", 0.6428, 0.8925, 0.9576], ["O", 0.5159, 0.6174, 0.8428], ["Sn", 0.1257, 0.6775, 0.8468], ["O", 0.1422, 0.0686, 0.468], ["O", 0.5614, 0.7894, 0.7253], ["Sn", 0.9826, 0.8771, 0.7907], ["O", 0.3384, 0.5955, 0.5983], ["O", 0.7834, 0.0208, 0.5591], ["O", 0.3908, 0.9123, 0.7973], ["Sn", 0.9052, 0.8733, 0.9149], ["O", 0.9944, 0.0296, 0.6015], ["Al", 0.2252, 0.9841, 0.8036], ["Sn", 0.1922, 0.5023, 0.6097], ["Sn", 0.8944, 0.5902, 0.9079], ["O", 0.2401, 0.9546, 0.7462], ["Sn", 0.6047, 0.3637, 0.5676], ["Sn", 0.6781, 0.8582, 0.6826], ["Sn", 0.3228, 0.7295, 0.6382], ["Al", 0.958, 0.8877, 0.6162], ["O", 0.7278, 0.7709, 0.5084], ["O", 0.8909, 0.4312, 0.8808], ["O", 0.9896, 0.0721, 0.6905], ["O", 0.5697, 0.0348, 0.8241], ["O", 0.0903, 0.5893, 0.5661], ["O", 0.1331, 0.1314, 0.9643], ["Al", 0.8337, 0.4123, 0.528], ["O", 0.6559, 0.0724, 0.474], ["Sn", 0.5074, 0.1036, 0.6789]]}, "definitions": "The barrier for holes is the channel's valence edge less the insulator's, and that for electrons is the insulator's conduction edge less the channel's. By our own rule, the glass's valence edge passes over one filled level for every 20 anions, which in oxides usually puts it 0.2 to 0.7 eV under the highest, and with nitrogen can put it further. Its conduction edge passes over up to as many empty levels that are spread over fewer than ten atoms.", "notes_on_the_results": {"why_null": "Most of this design's stacks have no gap, so charge can cross their interfaces and pin the line-up. The mean barriers are left null, as are those of each stack with no gap."}, "run_times": ["r²SCAN and HSE06 on the channel's crystal in our DFT code (8 atoms): 279 s on 16 vCPUs (AMD EPYC).", "melt, quench and vibrations of the glass with PET-MAD, 6 runs (114 atoms): 1,437 to 2,734 s each on 4 vCPUs (AMD EPYC, Intel Xeon).", "r²SCAN relaxation of the glass in our DFT code, 6 runs (114 atoms): 235 to 470 s each on 16 vCPUs (AMD EPYC, Intel Xeon).", "levels of the glass in our DFT code, once with HSE06 and twice with dielectric-dependent PBE0, 6 runs (114 atoms): 297 to 503 s each on 16 vCPUs (AMD EPYC, Intel Xeon).", "melt and quench of the insulator on the channel with PET-MAD, 10 runs (254 atoms): 632 to 1,002 s each on 16 vCPUs (Intel Xeon).", "r²SCAN relaxation of the stack in our DFT code, 10 runs (254 atoms): 338 to 625 s each on 16 vCPUs (AMD EPYC, Intel Xeon)."]}